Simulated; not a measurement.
{"formula": "KHfS3", "space_group": "C2/c", "property": "electric field gradients and quadrupole couplings", "method": {"name": "r²SCAN+rVV10", "program": "dft", "known_error": "In our tests on 74 crystals, 83 quadrupole couplings of various elements lay typically 10% from the measured ones, and within 25% four times in five, though small ones can be far off."}, "notes": ["The gradients are for atoms at rest. Vzz is the tensor's principal value of largest size. A coupling is the size of eQVzz/h, for the isotope's tabulated quadrupole moment Q (Stone, IAEA, INDC(NDS)-0833, 2021). A site's number counts its element's sites in the structure's order.", "Spin–orbit coupling is left out, which can move the gradients at and beside Hf. In our tests it moved some heavy elements' by next to nothing, and Bi's in Bi₂Se₃ by over half.", "The remaining notes are on the crystal's structure and ground state.", "The gap in r²SCAN+rVV10 is typically 20 to 30% too narrow, by our tests."], "caution": "Some of these results are doubtful; see the notes after them.", "values": {"sites": {"K": {"Vzz_1e21_V_per_m2": -1.28, "asymmetry": 0.76, "Vzz_axis": "at 22° to its shortest bond (to S)", "isotope": "39K", "quadrupole_coupling_size_MHz": 1.87, "highest_NQR_line_MHz": 1.02}, "Hf1": {"Vzz_1e21_V_per_m2": -8.47, "asymmetry": 0.38, "isotope": "177Hf", "quadrupole_coupling_size_MHz": 690, "highest_NQR_line_MHz": 146}, "Hf2": {"Vzz_1e21_V_per_m2": -13.2, "asymmetry": 0.8, "isotope": "177Hf", "quadrupole_coupling_size_MHz": 1073, "highest_NQR_line_MHz": 214}, "S1": {"Vzz_1e21_V_per_m2": 27.0, "asymmetry": 0.3, "isotope": "33S", "quadrupole_coupling_size_MHz": 45.2, "highest_NQR_line_MHz": 23.0}, "S2": {"Vzz_1e21_V_per_m2": 1.53, "asymmetry": 0.57, "isotope": "33S", "quadrupole_coupling_size_MHz": 2.57, "highest_NQR_line_MHz": 1.35}, "S3": {"Vzz_1e21_V_per_m2": 2.33, "asymmetry": 0.33, "isotope": "33S", "quadrupole_coupling_size_MHz": 3.91, "highest_NQR_line_MHz": 1.99}}}, "structure": {"cell": {"a": 11.9, "b": 13.625, "c": 6.376, "beta": 91.52}, "sites": [["K", "8f", 0.1643, 0.0919, 0.3717], ["Hf", "4e", 0, 0.4241, 0.25], ["Hf", "4e", 0, 0.697, 0.25], ["S", "8f", 0.076, 0.1312, 0.8411], ["S", "8f", 0.1215, 0.3106, 0.4358], ["S", "8f", 0.1235, 0.4297, 0.9286]], "relaxed_in": "r²SCAN+rVV10", "starting_structure": "a calculated one from the Alexandria database"}, "ground_state": {"method": "r²SCAN+rVV10", "program": "dft", "energy_above_hull_meV_per_atom": 33, "magnetic_order": "none"}, "notes_on_the_results": {"notes": ["Where the asymmetry is near 1, Vzz's sign and axis say little."]}, "run_times": {"this_property": ["r²SCAN+rVV10 single point with electric field gradients (20 atoms, 80 k-points): 20 s on 16 vCPUs (Intel Xeon)."]}}